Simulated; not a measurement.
{"formula": "AgMg2GaS4", "space_group": "I-42m", "property": "point defect", "of": {"defect": "Ag vacancy"}, "method": {"name": "HSE06 supercell at one k-point, with the atoms held where r²SCAN left them after a search in PBEsol, and corrected for its size", "program": "VASP 6.6.1, with our DFT code for the band gap and the permittivities, and pydefect 0.10.1 for the correction", "known_error": "This sort of defect wasn't checked systematically, but donors' levels deeper than 0.1 eV were 0.3 eV from measured ones on average, and anion vacancies' 0.5 eV; it binds localised holes less deeply than our study in r²SCAN, by up to 2 eV in the widest gaps."}, "notes": ["Charges from +1 to −1 were calculated, in a supercell of 48 atoms whose images lie 10.5 Å apart. There, at one mean-value k-point, away from Γ, VASP relaxed eight defect structures with PBEsol, and then, with r²SCAN, the best at each charge that the defect held. A relaxation stops, often at its first step in the second functional, once it is predicted to gain under 4 meV more in the first or 8 meV in the second, and that gain is counted. One that runs out of steps may have up to 50 meV left. The size correction (after Kumagai and Oba) uses a static permittivity of 7.3.", "Only the nearest neighbours are listed, so longer bonds may be left out.", "The remaining notes are on the crystal's structure and ground state.", "r²SCAN puts Cu's and Ag's filled d levels too high, so such a compound's gap is typically 0.6 to 1.1 eV too narrow, and can close."], "caution": "Some of these results are doubtful; see the notes after them.", "structure": {"cell": {"a": 5.737, "c": 10.749}, "sites": [["Ag", "2a", 0, 0, 0], ["Mg", "4d", 0, 0.5, 0.25], ["Ga", "2b", 0, 0, 0.5], ["S", "8i", 0.2285, 0.2285, 0.3763]], "relaxed_in": "r²SCAN", "starting_structure": "a calculated one from the Alexandria database"}, "values": {"host_band_gap_eV": 3.27, "stable_charges": null, "transition_levels": [{"charges": "+1/-1", "above_valence_band_eV": null, "below_conduction_band_eV": null}]}, "ground_state": {"method": "r²SCAN", "program": "our DFT code", "energy_above_hull_meV_per_atom": 12, "magnetic_order": "none"}, "notes_on_the_results": {"notes": ["VASP then ran HSE06 on three of the defect's structures and on the perfect cell, with the atoms held. Those are the states that were stable in r²SCAN or might become so, and the hybrid hasn't tested any other charge. The valence-band top is the perfect cell's highest level, moved by r²SCAN's step from its k-point to the true top, and the gap of 3.3 eV is HSE06's by our DFT code.", "As the Fermi level rises through the gap, the defect's charge seems to go from +1 to −1. (+1/−1) isn't settled: at a charge of 0, the study in r²SCAN, with self-interaction taken out, traps its hole, and the hybrid binds it less than that study does, and by under 0.6 eV if at all, on a structure from that study. Whatever that state's energy, the charges +1 and −1 cross 0.32 eV above the valence-band top and 2.95 eV below the conduction-band bottom, so the acceptor level is at least that deep. The charge of +1 may not be stable at all, since the state at a charge of 0 may lie lower.", "Counting from the valence-band top, the study from r²SCAN's energies, in the same gap, has (0/−1) at 0.57 eV. That study's energy at a charge of 0 isn't plain r²SCAN's, whose self-interaction tends to spread a carrier. The trapped hole's energy is taken from its orbital, as calculated in the same structure without that carrier.", "At a charge of −1, its 4 nearest S (at first 2.57 Å away) move about 0.05 Å inwards. At a charge of +1, one S atom nearby moves 1.1 Å, and then has 1 S at 2.11 Å, 1 Ga at 2.39 Å and 1 Mg at 2.56 Å, while one other S atom moves 1.0 Å.", "With self-interaction taken out, the study in r²SCAN traps a hole 0.57 eV from the valence-band top, at a charge of 0. Methods can differ by half an eV or more on such a carrier, even on one structure.", "These further numbers aren't settled. A state at a charge of 0 isn't counted, since a carrier is bound less than in r²SCAN with its self-interaction taken out. If it is counted, then by HSE06's own states, at +1, 0 and −1, the metastable (0/−1) lies 0.26 eV above the valence-band top. The energy of so spread a hole depends on the cell. At its one k-point, the perfect crystal's highest filled level lies 0.05 eV below the valence-band top, and the hole gains up to 0.12 eV by exchange with itself.", "No starting structure put a second hole into the first one's distortion, so a state with two may lie lower than any here, which would deepen its level or add one.", "The study in r²SCAN has these doubts, which the hybrid hasn't tested. With the Fermi level at the valence-band top, Mg on Ag's site and a distant vacancy of Mg together cost 0.9 eV less, so there this vacancy may turn into such a pair.", "HSE06 often makes so wide a gap too narrow, by a few tenths of an eV or, in the widest, by over 2 eV, so levels may lie further from one edge or both than is given, and one just inside the true gap may be missed."]}, "run_times": {"this_property": ["Our DFT code, r²SCAN single point (8 atoms, 75 k-points): 8 s on 4 vCPUs (Intel Xeon Platinum 8488C).", "Our DFT code, HSE06 single point with band energies (8 atoms, 75 k-points, bands at 1 k-point): 30 s on 16 vCPUs (AMD EPYC).", "Our DFT code, r²SCAN single point with band energies (8 atoms, 5×5×5 k-mesh, bands at 4 k-points): 5 s on 4 vCPUs (Intel Xeon 6975P-C).", "Our DFT code, r²SCAN DFPT Γ-point phonons, permittivity and Born charges with their ground state (8 atoms, 5×5×5 k-mesh, further k-points of its own for the field's response): 43 s on 4 vCPUs (AMD EPYC 9R45).", "pydefect, finite-size charge corrections, 13 runs: 2 to 4 s each on 4 vCPUs, summing to 32 s.", "Its runs, timed or not, include those on the perfect crystal, and the semilocal search for the defect's structures."]}}